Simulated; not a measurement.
{"formula": "Ba7Al4Ge9", "space_group": "Fmm2", "property": "plasma frequency and Fermi velocity", "method": {"name": "r²SCAN", "program": "The DFT code and BoltzTraP2 26.3.1", "known_error": "In our tests on 28 metals, its plasma frequencies missed the measured ones by 13% in the median and were mostly too high, most of all in the magnets Fe and FeSn, at 1.7 and 2.6 times the measured."}, "notes": ["BoltzTraP2 interpolated the bands from 484 irreducible k-points. The sums over the Fermi surface are at 300 K, without spin–orbit coupling. The plasma frequency is Drude's, unscreened. All electrons are taken to have one mean free path λ, which isn't calculated. Correlations that make electrons heavier are left out."], "structure": {"cell": {"a": 10.395, "b": 25.778, "c": 8.7}, "sites": [["Ba", "4a", 0, 0, 0], ["Ba", "8b", 0.25, 0.25, 0.079], ["Ba", "16e", 0.2228, 0.1025, 0.3333], ["Al", "8c", 0, 0.0607, 0.626], ["Al", "8c", 0, 0.2002, 0.8349], ["Ge", "4a", 0, 0, 0.3892], ["Ge", "8c", 0, 0.145, 0.0674], ["Ge", "8c", 0, 0.1558, 0.5847], ["Ge", "8c", 0, 0.2031, 0.3195], ["Ge", "8d", 0.1899, 0, 0.6058]], "relaxed_in": "r²SCAN", "starting_structure": "a calculated one from the Materials Project"}, "values": {"plasma_frequency_eV": 1.56, "rms_fermi_velocity_1e5_m_per_s": 2.73, "resistivity_times_mean_free_path_1e-16_ohm_m2": 62.8, "lowest_plasma_frequency_eV": 0.98, "highest_plasma_frequency_eV": 2.31, "resistivity_times_mean_free_path_along_best_axis_1e-16_ohm_m2": 32.9, "resistivity_times_mean_free_path_along_worst_axis_1e-16_ohm_m2": 120}, "ground_state": {"method": "r²SCAN", "program": "dft", "energy_above_hull_meV_per_atom": 2, "magnetic_order": "none"}, "notes_on_the_results": {"notes": ["The plasma frequency is 2.31 eV along c, 1.02 along b and 0.98 along a, with a root mean square of 1.56. On their own k-mesh, these sums have 0.36 states per eV and atom at the Fermi level.", "The resistivity times λ is 32.9 × 10⁻¹⁶ Ω m² along c, 111 along b and 120 along a, with a harmonic mean of 62.8."]}, "run_times": {"this_property": ["r²SCAN single point with band energies, 7 runs (20 atoms, 96 k-points): from 29 s (bands at 30 k-points) to 2.9 min (bands at 484 k-points) on 16 vCPUs (AMD EPYC), summing to 13 min.", "BoltzTraP2, band interpolation and Boltzmann transport, 4 runs (20 atoms, 5 bands): from 2 s (30 irreducible k-points) to 3 s (484 irreducible k-points) on 4 vCPUs (AMD EPYC), summing to 10 s.", "Together these used 3.6 vCPU-hours."]}}